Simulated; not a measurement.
{"formula": "MnTiN2", "space_group": "Pnma", "property": "relaxed structure and formation energy", "method": {"name": "r²SCAN", "program": "dft", "known_error": "On magnetic metals in our tests, it missed measured formation enthalpies by 0.08 eV per atom and volumes by 2% on average. Its competing phases and elements may have used any of our builds. Put on one zero, their energies agreed within 0.13 meV per atom in nine of ten, but about one magnetic run in fifty ended in another state."}, "notes": ["A learned potential took the relaxation's first steps, and DFT finished it. No distortion of lower symmetry was looked for, except any that an order of spins or orbitals brings, so the crystal may be unstable against one.", "The hull is built from a list of measured and predicted phases of these elements, in the same method. Most of those were relaxed by a learned potential and then loosely by DFT, which in a few left the potential's cell as it was.", "In our tests the cohesive energies of 22 transition metals missed by 0.4 eV per atom on average, and a compound carries its elements' errors in proportion.", "The states at the Fermi level are averaged over about 0.1 eV.", "A label such as N1 counts that element's sites, in the structure's order.", "Our list of phases has no other structure of this formula, so none was compared.", "r²SCAN can give a metal moments that are too large, or that the real one lacks, and can choose the wrong order."], "values": {"formation_energy_eV_per_atom": -1.27, "energy_above_hull_meV_per_atom": 1, "cohesive_energy_eV_per_atom": 5.64, "band_gap_eV": 0.0, "states_at_fermi_level_per_eV_per_atom": 0.26, "unenhanced_sommerfeld_coefficient_mJ_per_K2_per_mol_of_atoms": 0.61, "density_g_per_cm3": 4.9, "volume_Å3_per_atom": 11.09, "magnetic_order": "antiferromagnetic", "kind_of_order_is_decided_in_this_method": true, "net_moment_μB_per_formula_unit": 0.0, "dimensions_of_bonding": 3, "is_polar": false, "nearest_neighbours_Å": {"Ti–N": 1.97, "Mn–N": 2.06}, "neighbours": {"Mn": "5 N (2 at 2.06, 1 at 2.08 and 2 at 2.09 Å), 2 Mn at 2.90 Å and 4 Ti at 2.91 Å [MnN₅ trigonal bipyramid]", "Ti": "5 N at 1.97 to 2.09 Å, 4 Mn at 2.91 Å and 4 Ti (2 at 2.92 and 2 at 3.50 Å) [TiN₅ trigonal bipyramid; 4 more Mn at 3.48 to 3.52 Å]", "N1": "2 Ti at 1.98 and 1.99 Å and 3 Mn (1 at 2.08 and 2 at 2.09 Å)", "N2": "3 Ti (1 at 1.97 and 2 at 2.09 Å) and 2 Mn at 2.06 Å"}, "lowest_mixture_of_other_formulas": [{"formula": "Ti9N10", "space_group": "P-1", "share_of_atoms": 0.528, "formation_energy_eV_per_atom": -1.882, "structure_is_from": "our own calculations"}, {"formula": "MnN", "space_group": "Fm-3m", "share_of_atoms": 0.333, "formation_energy_eV_per_atom": -0.587, "structure_is_from": "the Materials Project"}, {"formula": "Mn3N2", "space_group": "I4/mmm", "share_of_atoms": 0.139, "formation_energy_eV_per_atom": -0.585, "structure_is_from": "the Materials Project"}], "energy_above_that_mixture_meV_per_atom": 1}, "structure": {"cell": {"a": 6.083, "b": 4.183, "c": 6.972}, "sites": [["Mn", "4c", 0.0829, 0.25, 0.1244], ["Ti", "4c", 0.0853, 0.25, 0.6259], ["N", "4c", 0.4122, 0.25, 0.6343], ["N", "4c", 0.4207, 0.25, 0.1171]], "relaxed_in": "r²SCAN", "before_relaxation": {"source": "a calculated one from the Alexandria database", "space_group": "Pnma", "cell": {"a": 6.203, "b": 4.127, "c": 6.84}, "sites": [["Mn", "4c", 0.1023, 0.25, 0.1145], ["Ti", "4c", 0.0795, 0.25, 0.6321], ["N", "4c", 0.3998, 0.25, 0.6224], ["N", "4c", 0.4285, 0.25, 0.1272]]}}, "notes_on_the_results": {"notes": ["Through its 5 N, Mn shares edges with 2 Mn and 4 Ti, and corners with 4 Mn (Mn–N–Mn 117 to 176°) and 4 Ti. Through its 5 N, Ti shares edges with 4 Mn and 2 Ti, and corners with 4 Mn and 4 Ti (Ti–N–Ti 124 to 176°).", "The formation energy is relative to antiferromagnetic δ-Mn (lower in r²SCAN than its usual form), ω-Ti (lower in r²SCAN than its usual form) and N₂ molecules.", "Its electrons could fill whole bands, but these overlap the next by at least 1.67 eV."]}, "run_times": {"relaxation_and_ground_state": ["The learned potential PET-OMat, first guess at the structure, which DFT may not use (16 atoms): 10 s on 4 vCPUs (AMD EPYC).", "r²SCAN single point (16 atoms, 54 k-points, spin-polarised): 16 s on 4 vCPUs (Intel Xeon).", "r²SCAN single point, 21 runs (spin-polarised): from 8 s (16 atoms, 240 k-points, light settings) to 69 s (32 atoms, 189 k-points, light settings) on 16 vCPUs, summing to 9.5 min.", "r²SCAN relaxation, 5 runs (spin-polarised): from 28 s (16 atoms, 224 k-points, 8 steps) to 86 s (32 atoms, 120 k-points, 8 steps) on 16 vCPUs (Intel Xeon), summing to 4.1 min.", "r²SCAN single point with band energies (16 atoms, 480 k-points, bands at 220 k-points, spin-polarised): 70 s on 16 vCPUs (Intel Xeon).", "Together these used 4.0 vCPU-hours."]}}